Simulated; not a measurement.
{"formula": "Ti4CN2", "space_group": "Cmcm", "property": "orbital make-up of the electronic states", "method": {"name": "r²SCAN, with Löwdin's projections of the states", "program": "our DFT code", "known_error": "In our tests on 61 crystals, our DFT code and VASP agreed within 0.05 eV on a centre and 1 point on a share nine times in ten, but another choice of orbitals often changes a share by 10 to 60% of itself, and typically moves a centre by 0.1 eV, or by 0.3 for an early metal's d and 0.7 for a metal's p."}, "notes": ["Our DFT code projects the states on free atoms' orbitals, made orthogonal by Löwdin's method, and our own script averages over energy, so counts and shares are approximate.", "A shell's centre is the mean energy of the middle 80% of its filled states, over all its element's atoms, and its marks are the means around their 10% and 90% points. Its count includes its share of the bonds, so a formally empty shell has one too.", "What a shell has below the lowest energy that is counted, as in the 2s bands of N, O and F, is left out, so its count can be short.", "Energies are from the Fermi level, and states are counted down to −12 eV. A shell may have gaps between its marks, so its centre is a mean and needn't be a level. Weight in a distant band can pull a mark far out, and the centre too.", "Densities of states are of both spins, and are converged to about 5%, except beside narrow peaks and in dips. Those at the Fermi level are averaged over about 0.1 eV, so beside a steep edge they take in its tail.", "The rest of the states lies in shells that aren't named, such as most elements' outer s, or in no orbital, as between the atoms. Most metals' empty p shells aren't projected on, so their neighbours' counts and shares take in part of that weight."], "structure": {"cell": {"a": 2.999, "b": 9.801, "c": 10.083}, "sites": [["Ti", "4a", 0, 0, 0], ["Ti", "4c", 0, 0.4484, 0.25], ["Ti", "8f", 0, 0.2762, 0.6187], ["C", "4c", 0, 0.1012, 0.25], ["N", "8f", 0, 0.3626, 0.0654]], "relaxed_in": "r²SCAN", "starting_structure": "a calculated one from the Alexandria database"}, "values": {"filled_shells": {"Ti 3d": {"electrons_per_atom": 2.7, "centre_eV": -2.92, "lower_mark_eV": -6.4, "upper_mark_eV": -0.5}, "C 2p": {"electrons_per_atom": 3.4, "centre_eV": -3.73, "lower_mark_eV": -5.2, "upper_mark_eV": -2.6}, "N 2p": {"electrons_per_atom": 4.1, "centre_eV": -5.53, "lower_mark_eV": -6.8, "upper_mark_eV": -4.1}}, "states_at_the_fermi_level_per_eV_per_atom": 0.27, "mean_states_per_eV_per_atom_in_ranges_from_the_fermi_level": {"−1.5 to 0 eV": 0.44, "−0.3 to 0 eV": 0.28, "0 to 0.3 eV": 0.36, "0 to 1.5 eV": 0.55}, "shares_at_the_fermi_level_percent": {"Ti 3d": 89, "N 2p": 5, "C 2p": 2, "the rest": 4}, "states_at_the_fermi_level_per_eV_per_atom_of_its_element": {"Ti 3d": 0.42, "C 2p": 0.035, "N 2p": 0.051}}, "ground_state": {"method": "r²SCAN", "program": "our DFT code", "energy_above_hull_meV_per_atom": 94, "magnetic_order": "none"}, "notes_on_the_results": {"notes": ["Within 1.5 eV of the Fermi level the density of states, per eV and atom and averaged over about 0.1 eV, is highest (0.74) at the upper end of that range. Within 1.5 eV of the Fermi level it is lowest (0.26) at +0.05 eV."]}, "run_times": {"this_property": ["Our DFT code, r²SCAN single point with density of states (14 atoms, 576 k-points, 3,703-point k-mesh for the density of states): 39 s on 16 vCPUs (AMD EPYC)."]}}